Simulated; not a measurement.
{"formula": "TlCoFe2Br8", "space_group": "P1", "property": "Mössbauer parameters", "of": {"nucleus": "57Fe"}, "method": {"name": "r²SCAN+rVV10", "program": "dft", "known_error": ""}, "notes": ["The parameters are for atoms at rest. Velocities are for the γ ray of 14.41 keV. They are calculated without the U, on the structure and in the magnetic order that r²SCAN+U+rVV10 gave. The splitting has the sign of eQVzz, for the excited level's tabulated quadrupole moment Q of +160 mb (Stone, IAEA, INDC(NDS)-0833, 2021). A site's number counts its element's sites in the structure's order.", "The isomer shift is against α-iron, at room temperature, from the density at the nucleus by a straight line that is fitted to the measured shifts of 37 sites. It puts iron(III) oxides about 0.1 mm/s too high, and high-spin iron(II) salts as much too low. A negative field opposes the moment. The field isn't given as a value for a crystal with a gap, or with O, S, F, Cl or Br, since in high-spin iron(III) salts the functional gives only about 55% of the measured one, and in high-spin iron(II) salts the orbital and dipolar parts, which are left out, can cancel most of it.", "Spin–orbit coupling is left out, which can move the gradients at and beside Tl. In our tests it moved some heavy elements' by next to nothing, and Bi's in Bi₂Se₃ by over half.", "The gradients are those of the magnetic state, whose order, uneven filling of the orbitals or slight distortion can give a site a gradient or an asymmetry that the structure's symmetry forbids.", "The remaining notes are on the crystal's structure and ground state.", "In our tests on five chlorides and bromides, the gap in r²SCAN with a U was up to 1.5 eV too narrow.", "r²SCAN+U+rVV10 can choose the wrong magnetic order, or give one to a crystal that really has none.", "With a U, an order of the d orbitals can distort a crystal far more than it really does."], "caution": "Some of these results are doubtful; see the notes after them.", "values": {"sites": {"Fe1": {"isomer_shift_mm_per_s": 0.72, "quadrupole_splitting_mm_per_s": 1.92, "Vzz_1e21_V_per_m2": 10.5, "asymmetry": 0.78, "Vzz_axis": "at 28° to its shortest bond (to Br)", "contact_hyperfine_field_T": null, "spin_moment_in_atomic_sphere_μB": 3.51}, "Fe2": {"isomer_shift_mm_per_s": 0.4, "quadrupole_splitting_mm_per_s": 0.52, "Vzz_1e21_V_per_m2": 2.91, "asymmetry": 0.69, "Vzz_axis": "at 86° to its shortest bond (to Br)", "contact_hyperfine_field_T": null, "spin_moment_in_atomic_sphere_μB": 3.68}}, "mean_isomer_shift_mm_per_s": 0.56}, "structure": {"cell": {"a": 6.427, "b": 6.468, "c": 9.356, "alpha": 83.37, "beta": 84.04, "gamma": 70.02}, "sites": [["Tl", "1a", 0, 0, 0], ["Co", "1a", 0.0162, 0.9589, 0.4781], ["Fe", "1a", 0.3786, 0.3281, 0.2683], ["Fe", "1a", 0.6195, 0.5623, 0.6956], ["Br", "1a", 0.2251, 0.6844, 0.6947], ["Br", "1a", 0.2454, 0.1946, 0.5021], ["Br", "1a", 0.2703, 0.7393, 0.2788], ["Br", "1a", 0.3468, 0.2488, 0.029], ["Br", "1a", 0.7149, 0.6278, 0.9144], ["Br", "1a", 0.7319, 0.1719, 0.6873], ["Br", "1a", 0.7648, 0.7153, 0.4832], ["Br", "1a", 0.7915, 0.2377, 0.2842]], "relaxed_in": "r²SCAN+U+rVV10 (U = 2.3 eV on Co and 2.5 eV on Fe)", "starting_structure": "a calculated one from the Alexandria database"}, "ground_state": {"method": "r²SCAN+U+rVV10", "program": "dft", "energy_above_hull_meV_per_atom": 80, "magnetic_order": "ferrimagnetic", "kind_of_order_is_decided_in_this_method": false}, "notes_on_the_results": {"notes": ["At Fe1 the calculation gives a contact hyperfine field of −12.5 T.", "At Fe2 the calculation gives a contact hyperfine field of −14.9 T.", "By Löwdin's projections, Fe1's d orbitals hold 6.31 electrons, and dxy + dx²−y² − (dxz + dyz)/2 − dz² is +0.61, with z along the axis of Vzz; Fe2's d orbitals hold 6.19 electrons, and dxy + dx²−y² − (dxz + dyz)/2 − dz² is +0.09, with z along the axis of Vzz. These counts move charge from anions to cations, so they compare only between sites with like neighbours, and to about 0.03 electron. A positive imbalance makes Vzz more positive, but uneven p orbitals, which aren't counted, often outweigh it.", "By the DFT code in r²SCAN+rVV10 the crystal is a metal, with moments of up to 3.68 μB, so these values are of another state than the DFT code's in r²SCAN+U+rVV10.", "The remaining notes are on the crystal's structure and ground state.", "The crystal's relaxation began in space group C2/m with 12 atoms in the primitive cell, and didn't keep that symmetry.", "The magnetic order is undecided, since the lowest states are too close to rank with confidence.", "The electrons with a U may settle in several states, and this is the lowest that a search found in this cell."]}, "run_times": {"this_property": ["r²SCAN+rVV10 single point, 3 runs (12 atoms, spin-polarised): from 33 s (32 k-points) to 10 min (288 k-points) on 16 vCPUs, summing to 13 min.", "r²SCAN+rVV10 single point with electric field gradients, 2 runs (12 atoms, spin-polarised): 4.3 min (288 k-points) and 9.4 min (540 k-points) on 16 vCPUs (Intel Xeon).", "Together these used 7.1 vCPU-hours."]}}